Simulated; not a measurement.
{"formula": "MoSe3SBr", "space_group": "P-1", "property": "relaxed structure and formation energy", "method": {"name": "r²SCAN+rVV10", "program": "dft", "known_error": "On crystals of molecules or chains in our tests, it missed measured formation enthalpies by 0.07 eV per atom and volumes by 3% on average. Its competing phases and elements may have used any of our builds. Put on one zero, their energies agreed within 0.13 meV per atom in nine of ten, but about one magnetic run in fifty ended in another state."}, "notes": ["The hull is built from a list of measured and predicted phases of these elements, in the same method. Most of those were relaxed by a learned potential and then loosely by DFT, which in a few left the potential's cell as it was.", "In our tests the cohesive energies of 22 transition metals missed by 0.4 eV per atom on average, and a compound carries its elements' errors in proportion.", "A label such as Se1 counts that element's sites, in the structure's order.", "Our list of phases has no other structure of this formula, so none was compared.", "The gap in r²SCAN+rVV10 is typically 20 to 30% too narrow, by our tests."], "structure": {"cell": {"a": 6.315, "b": 7.619, "c": 7.294, "alpha": 113.09, "beta": 100.7, "gamma": 103.97}, "sites": [["Mo", "2i", 0.2195, 0.4992, 0.0006], ["Se", "2i", 0.1268, 0.696, 0.3284], ["Se", "2i", 0.3939, 0.2004, 0.9073], ["Se", "2i", 0.4573, 0.5409, 0.752], ["S", "2i", 0.0177, 0.665, 0.8486], ["Br", "2i", 0.2506, 0.0791, 0.3837]], "relaxed_in": "r²SCAN+rVV10", "before_relaxation": {"source": "a calculated one from the Open Quantum Materials Database", "space_group": "P-1", "cell": {"a": 6.364, "b": 8.107, "c": 8.187, "alpha": 118.72, "beta": 97.79, "gamma": 104.81}, "sites": [["Mo", "2i", 0.2201, 0.4996, 0], ["Se", "2i", 0.1269, 0.7248, 0.3079], ["Se", "2i", 0.3907, 0.2075, 0.9161], ["Se", "2i", 0.4613, 0.5089, 0.763], ["S", "2i", 0.0187, 0.6343, 0.8525], ["Br", "2i", 0.2626, 0.103, 0.3751]]}}, "values": {"formation_energy_eV_per_atom": -0.468, "energy_above_hull_meV_per_atom": 22, "cohesive_energy_eV_per_atom": 3.58, "band_gap_eV": 1.37, "gap_is_direct": false, "least_direct_gap_eV": 1.6, "density_g_per_cm3": 4.97, "volume_Å3_per_atom": 24.78, "magnetic_order": "none", "dimensions_of_bonding": 1, "is_polar": false, "nearest_neighbours_Å": {"Se–Se": 2.31, "Se–S": 2.37, "Mo–S": 2.41, "Se–Br": 2.67}, "neighbours": {"Mo": "2 S at 2.41 Å, 6 Se (2 at 2.54, 2 at 2.62 and 2 at 2.67 Å) and 1 Mo at 2.77 Å", "Se1": "1 S at 2.37 Å, 2 Mo at 2.54 Å and 1 Br at 2.67 Å", "Se2": "1 Se at 2.31 Å and 2 Mo at 2.67 Å", "Se3": "1 Se at 2.31 Å and 2 Mo at 2.62 Å", "S": "1 Se at 2.37 Å and 2 Mo at 2.41 Å", "Br": "1 Se at 2.67 Å"}, "lowest_mixture_of_other_formulas": [{"formula": "MoSe4Br", "space_group": "P-1", "share_of_atoms": 0.333, "formation_energy_eV_per_atom": -0.441, "structure_is_by_analogy": true}, {"formula": "Mo3S4Br4", "space_group": "R3m", "share_of_atoms": 0.306, "formation_energy_eV_per_atom": -0.852, "structure_is_from": "our own calculations"}, {"formula": "Se", "share_of_atoms": 0.278}, {"formula": "MoS2", "space_group": "P6_3/mmc", "share_of_atoms": 0.083, "formation_energy_eV_per_atom": -0.991, "structure_is_from": "the Materials Project"}], "energy_above_that_mixture_meV_per_atom": 22}, "notes_on_the_results": {"notes": ["DFT reaches this structure both by itself and after a learned potential has taken the relaxation's first steps. No distortion of lower symmetry was looked for, except any that an order of spins or orbitals brings, so the crystal may be unstable against one.", "The strongest bonds, judged by their lengths, form chains, and the shortest contact between those is Se–Br at 3.22 Å.", "The formation energy is relative to bcc Mo, trigonal Se, orthorhombic S₈ and solid Br₂.", "No moments survive from a start with parallel spins.", "The band gap is indirect, from the zone-boundary point k = (0, 0.5, −0.5) to a point near k = (−0.34, 0.11, 0.56). The least direct gap lies at a point near k = (−0.17, 0.06, 0.52). Here k is in the reciprocal axes of the conventional cell."]}, "run_times": {"relaxation_and_ground_state": ["The learned potential PET-MAD, first guess at the structure, which DFT may not use (12 atoms): 27 s on 4 vCPUs (Intel Xeon).", "r²SCAN+rVV10 single point, 2 runs (12 atoms, 36 k-points, spin-polarised): 8 to 11 s each on 16 vCPUs (Intel Xeon).", "r²SCAN+rVV10 relaxation, 5 runs (12 atoms): from 9 s (36 k-points, 5 steps) to 27 s (36 k-points, 13 steps) on 16 vCPUs (Intel Xeon), summing to 84 s.", "r²SCAN+rVV10 single point with band energies, 2 runs (12 atoms, 36 k-points): 7 s (bands at 61 k-points) and 16 s (bands at 141 k-points) on 16 vCPUs.", "r²SCAN+rVV10 single point with band energies (12 atoms, 36 k-points, bands at 15 k-points): 8 s on 4 vCPUs (AMD EPYC).", "Together these used 36 vCPU-minutes."]}}